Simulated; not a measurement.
{"formula": "C6H12MnN8O2", "space_group": "C2/c", "property": "magnetic ground state among collinear orders", "method": {"name": "r²SCAN+rVV10", "program": "dft", "known_error": "On insulators without a U in our tests, it told rightly whether a magnet has a net moment or is an antiferromagnet in 124 of 135, missed measured ordered moments by 0.4 μB on average, and gave an order to 9 of 22 that really have none. Its competing phases and elements may have used one too. Put on one zero, their energies agreed within 0.13 meV per atom in nine of ten, but about one magnetic run in fifty ended in another state."}, "notes": ["The moments are spins alone, and a site's is that within a sphere whose radius is about 0.4 of its atom's shortest bond.", "r²SCAN makes azides too stable beside N₂. So an azide can seem stable though the real one would release energy by giving off N₂.", "Without a U, the gap in r²SCAN+rVV10 of a compound with moments on an open d shell can be several times too narrow."], "caution": "Some of these results are doubtful; see the notes after them.", "values": {"magnetic_order": "antiferromagnetic", "kind_of_order_is_decided_in_this_method": true, "net_moment_μB_per_formula_unit": 0.0, "site_moments_μB": {"Mn": [4.09, -4.09]}, "list_of_orders": [{"order": "spins opposed in all of the Mn–Mn pairs at 5.24 Å, none at 7.17 Å and none at 10.50 Å", "energy_meV_per_magnetic_atom": -39}, {"order": "the ground state's order (spins opposed in all of the Mn–Mn pairs at 5.24 Å, none at 7.17 Å and all at 10.50 Å)", "energy_meV_per_magnetic_atom": -39}, {"order": "spins opposed in half of the Mn–Mn pairs at 5.24 Å, none at 7.17 Å and half at 10.50 Å", "energy_meV_per_magnetic_atom": -22}, {"order": "spins opposed in half of the Mn–Mn pairs at 5.24 Å, all at 7.17 Å and none at 10.50 Å", "energy_meV_per_magnetic_atom": -21}, {"order": "parallel spins", "energy_meV_per_magnetic_atom": 0}]}, "structure": {"cell": {"a": 20.08, "b": 7.635, "c": 7.156, "beta": 92.66}, "sites": [["Mn", "4c", 0.25, 0.25, 0], ["C", "8f", 0.0315, 0.1973, 0.7932], ["C", "8f", 0.0325, 0.1036, 0.2922], ["C", "8f", 0.0693, 0.2695, 0.3323], ["O", "8f", 0.1757, 0.064, 0.0626], ["N", "8f", 0.0629, 0.0472, 0.835], ["N", "8f", 0.1824, 0.4668, 0.0641], ["N", "8f", 0.1964, 0.4001, 0.6365], ["N", "8f", 0.2093, 0.265, 0.7097], ["H", "8f", 0.0387, 0.364, 0.4045], ["H", "8f", 0.0582, 0.3175, 0.8293], ["H", "8f", 0.0846, 0.3307, 0.2026], ["H", "8f", 0.1147, 0.2439, 0.4165], ["H", "8f", 0.1368, 0.0513, 0.9727], ["H", "8f", 0.1875, 0.0532, 0.6102]], "relaxed_in": "r²SCAN+rVV10", "starting_structure": "a measured one from the Crystallography Open Database"}, "ground_state": {"method": "r²SCAN+rVV10", "program": "dft", "energy_above_hull_meV_per_atom": 247}, "notes_on_the_results": {"notes": ["By their coarse meshes of k-points, the list's energies can be several meV off.", "Its volume ends 7% smaller than in the measured structure from which it began. The calculation leaves out thermal and zero-point expansion.", "Spins are opposed in all of the Mn–Mn pairs at 5.23 Å and in none at 7.16 Å. The spins form alternating (001) layers, 3.6 Å apart.", "This is the lowest state found from eight collinear starts. The list's distances and energies, per Mn, are from rougher runs with fewer k-points, on the structure relaxed from parallel spins. With the two compared states relaxed and with the full k-points, this state lies 41 meV per Mn below parallel spins. The list leaves out further states, from −21 up."]}}